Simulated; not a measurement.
{"formula": "LiCe4S5", "space_group": "I4/m", "property": "magnetic ground state among collinear orders", "method": {"name": "r²SCAN", "program": "dft", "known_error": "On compounds of Ce, Yb and the actinides in our tests, it told rightly whether a magnet has a net moment or is an antiferromagnet in 29 of 41, and gave moments to 30 of 43 that have no magnetic order. Its competing phases and elements may have used any of our builds. Put on one zero, their energies agreed within 0.13 meV per atom in nine of ten, but about one magnetic run in fifty ended in another state."}, "notes": ["The moments are spins alone, and a site's is that within a sphere whose radius is about 0.4 of its atom's shortest bond.", "The polarisation is averaged over about 0.1 eV.", "r²SCAN leaves the 4f electron of trivalent Ce at the Fermi level, which can make an insulator a metal. A partly filled 4f shell has several states in r²SCAN, and a calculation can end in one that is up to 0.1 eV per atom above the lowest.", "r²SCAN can give a metal moments that are too large, or that the real one lacks, and can choose the wrong order.", "The moment on Ce is the spin alone, without the orbital moment, which opposes the spin and is usually larger."], "caution": "Some of these results are doubtful; see the notes after them.", "values": {"magnetic_order": "ferromagnetic", "kind_of_order_is_decided_in_this_method": false, "net_moment_μB_per_formula_unit": 4.64, "magnetisation_T": 0.23, "site_moments_μB": {"Ce": 1.04}, "spin_polarisation_at_fermi_level_percent": 33, "list_of_orders": [{"order": "spins opposed in 4/9 of the Ce–Ce pairs at 4.07 Å, none at 5.74 Å, half at 5.76 Å and 45% at 7.05 Å", "energy_meV_per_magnetic_atom": -68}, {"order": "spins opposed in 4/9 of the Ce–Ce pairs at 4.07 Å, all at 5.74 Å, 1/4 at 5.76 Å and 7/10 at 7.05 Å", "energy_meV_per_magnetic_atom": -67}, {"order": "spins opposed in 2/3 of the Ce–Ce pairs at 4.07 Å, none at 5.74 Å, none at 5.76 Å and 65% at 7.05 Å", "energy_meV_per_magnetic_atom": -66}, {"order": "spins opposed in 2/3 of the Ce–Ce pairs at 4.07 Å, none at 5.74 Å, half at 5.76 Å and 2/5 at 7.05 Å", "energy_meV_per_magnetic_atom": -65}, {"order": "spins opposed in half of the Ce–Ce pairs at 4.07 Å, all at 5.74 Å, all at 5.76 Å and half at 7.05 Å", "energy_meV_per_magnetic_atom": -31}, {"order": "parallel spins", "energy_meV_per_magnetic_atom": 0}]}, "structure": {"cell": {"a": 9.099, "c": 5.759}, "sites": [["Li", "2a", 0, 0, 0], ["Ce", "8h", 0.2007, 0.3998, 0], ["S", "2b", 0, 0, 0.5], ["S", "8h", 0.0972, 0.7074, 0]], "relaxed_in": "r²SCAN", "starting_structure": "a calculated one from the Alexandria database"}, "ground_state": {"method": "r²SCAN", "program": "dft", "energy_above_hull_meV_per_atom": 19}, "notes_on_the_results": {"notes": ["By their coarse meshes of k-points, the list's energies can be several meV off.", "The magnetic order is undecided, since the runs disagree on how the lowest states rank. One of them has a net moment of 2.2 μB per formula unit, and the values are for another. The pairs that S bridges at over 140° are Ce–S–Ce at 5.75 Å (177 to 180°).", "This is the lowest state found from 11 collinear starts. The list's distances and energies, per Ce, are from rougher runs with fewer k-points, on the structure relaxed from parallel spins. With the two compared states relaxed and with the full k-points, the best other state lies 22 meV per Ce higher. The list leaves out further states, from −39 up.", "The rougher runs and the final ones disagree by far more than their k-points explain, so they probably reached different fillings of the orbitals. So the differences from parallel spins in the list aren't couplings of the spins, and the order is in doubt."]}}